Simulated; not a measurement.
{"material": "amorphous Zr₅₇Ti₄₃ oxide", "family": "amorphous high-κ oxides", "design": {"base": "Zr", "second": "Ti", "second_percent": 43, "third": null, "third_percent": 0, "fourth": null, "fourth_percent": 0, "nitrogen": 0}, "nominal_atomic_percent": {"O": 66.67, "Ti": 14.33, "Zr": 19.0}, "method": "One cell of this glass, which learned potentials quenched from the melt and DFT then relaxed. One cell's values scatter about the glass's. Springs kept the hot anions from pairing. So fast a quench leaves more disorder than a real glass has, and the composition may really crystallise or unmix. VASP then calculated the cells in r²SCAN+rVV10 at one k-point, without spin. A cell counts as relaxed if no force is over 0.15 eV/Å. A learned potential proposes how the ions follow a strain or a field, and directions in which it slides are pinned. That can leave one cell's modulus a fifth too high. The moduli are Voigt's averages, an upper bound. Neighbours are counted within 1.32 times the cation's usual distance to its three nearest anions, and their means are over the cations. The mean bond length averages each kind of bond's median. The formation energy is from the elements' crystals and molecules, whose runs had their own cutoff and k-meshes, with no correction. The electrons' responses are plain r²SCAN's. The spectrum is of independent electrons on a finer mesh, with the empty bands raised by HSE06's shift. Tauc's line is fitted where α is 30,000 to 200,000 per cm, and no gap is given where it ends well below the cells' lowest transitions. The index is at 633 nm, from ε∞ in a finite field, with that spectrum's dispersion.", "check_against_measurements": {"summary": "Against measurements on dense films and bulk glasses of oxides and oxynitrides, this method's mean error, and its root-mean-square error in a change, were: density 1% low and 5% (45 cases); Young's modulus 18% low and 21% (29 cases); index 1% high and 3% (34 cases); dielectric constant κ 3% low and 37% (76 cases); Tauc gap 13% low and 23% (31 cases, and 1 with no value). Over amorphous materials of all sorts, they were 1% high and 2% for 50 bond lengths, and 1% high and 13% for 53 coordination numbers. No formation energy or thermal conductivity was compared.", "properties": {"density": {"bar": "met", "least_change_taken_as_resolved": "12%"}, "Young's modulus": {"bar": "missed, with an error in a change of 21% (23% among films), against a bar of 11% and 64% for predicting no change", "least_change_taken_as_resolved": "26%"}, "refractive index": {"bar": "missed, with an error in a change of 4.1% among films, against a bar of 3.5% and 19% for predicting no change", "least_change_taken_as_resolved": "7%"}, "dielectric constant κ": {"bar": "missed, with an error in a change of 37% (45% among films), against a bar of 15% and 90% for predicting no change", "least_change_taken_as_resolved": "57%"}, "Tauc gap": {"bar": "missed, with an error in a change of 23%, against a bar of 9% and 39% for predicting no change", "least_change_taken_as_resolved": "26%"}, "mean bond length": {"bar": "missed, with an error in a change of 2.7% among films, against a bar of 2% and 22% for predicting no change", "least_change_taken_as_resolved": "4%"}, "mean coordination number": {"bar": "missed, with an error in a change of 13% (15% among films), against a bar of 10% and 69% for predicting no change", "least_change_taken_as_resolved": "17%"}}}, "known_limit": "In the comparison with measurements, five of nine films with much La or Zr had a calculated κ of 1.6 to 1.8 times the measured one, though two of LaLuO₃ had a third too little. So a rise in κ that comes from adding either may not be real.", "atoms_in_the_cell": {"O": 66, "Ti": 14, "Zr": 19}, "density_g_per_cm3": 5.089, "youngs_modulus_gpa": 134.715, "mean_coordination": 6.515, "mean_bond_length_angstrom": 2.081, "formation_energy_ev_per_atom": -3.511, "static_dielectric_constant": 33.434, "refractive_index": 2.357, "tauc_gap_ev": 4.129, "bulk_modulus_gpa": 124.4, "shear_modulus_gpa": 51.047, "electronic_dielectric_constant": 5.289, "hse06_gap_between_levels_at_gamma_ev": 3.985, "failures": [], "structure_from_the_learned_potential": {"cubic_cell_side_angstrom": 10.426, "positions_angstrom": {"O": [[7.223, 5.941, 3.627], [7.099, 0.304, 10.305], [9.162, 9.291, 3.676], [4.181, 3.723, 9.791], [6.422, 6.245, 9.072], [3.66, 7.355, 3.532], [6.778, 8.475, 3.532], [8.65, 5.988, 1.535], [8.593, 8.528, 1.416], [10.114, 8.277, 5.887], [4.043, 0.902, 9.877], [0.616, 7.943, 2.448], [9.342, 0.698, 8.822], [2.918, 9.969, 6.701], [7.17, 1.913, 8.248], [3.714, 5.383, 1.629], [0.778, 0.396, 2.922], [4.372, 9.979, 4.403], [1.703, 9.117, 4.467], [5.8, 4.138, 7.46], [2.32, 1.358, 4.888], [8.522, 3.717, 3.382], [4.999, 8.257, 6.042], [0.92, 3.162, 3.383], [7.914, 5.869, 6.879], [3.773, 4.575, 4.095], [3.813, 2.188, 2.844], [6.81, 0.781, 3.781], [2.9, 4.331, 6.572], [2.9, 9.267, 1.725], [0.608, 5.988, 7.994], [1.552, 5.699, 3.053], [3.833, 1.966, 7.517], [9.531, 3.365, 0.902], [1.356, 6.291, 0.059], [1.522, 3.83, 8.907], [0.165, 5.173, 5.602], [0.645, 2.743, 6.655], [8.014, 0.169, 6.405], [2.81, 9.199, 9.138], [2.033, 2.869, 0.828], [9.6, 1.331, 4.785], [6.181, 5.858, 1.244], [7.186, 3.945, 10.113], [0.412, 0.246, 6.711], [8.338, 8.434, 9.063], [8.898, 5.864, 9.266], [5.16, 0.321, 1.907], [2.339, 7.186, 6.131], [6.157, 8.47, 0.866], [0.571, 9.889, 0.247], [9.418, 6.664, 4.202], [5.376, 2.637, 5.319], [5.465, 5.787, 5.418], [8.172, 3.43, 6.312], [3.698, 7.36, 0.114], [5.331, 9.208, 8.815], [9.003, 0.719, 1.571], [1.804, 1.156, 8.657], [5.592, 0.302, 6.959], [0.51, 8.437, 8.395], [5.895, 3.961, 2.902], [4.009, 6.379, 8.227], [7.02, 2.339, 1.599], [7.287, 8.315, 6.805], [9.244, 3.402, 8.66]], "Ti": [[10.402, 9.955, 4.9], [10.307, 9.55, 1.862], [2.838, 2.521, 9.702], [7.447, 4.369, 1.84], [0.605, 10.214, 8.905], [3.975, 0.007, 8.178], [5.649, 2.246, 7.107], [8.329, 7.435, 3.041], [3.3, 8.623, 5.451], [1.992, 1.372, 6.571], [5.706, 2.067, 2.943], [1.209, 4.45, 7.041], [7.671, 4.42, 8.299], [4.484, 4.267, 5.707]], "Zr": [[8.571, 4.925, 5.006], [9.8, 2.133, 2.939], [7.158, 10.076, 1.91], [9.2, 1.766, 6.893], [9.326, 7.424, 7.558], [6.42, 9.671, 5.221], [5.123, 5.973, 3.238], [2.234, 7.265, 8.784], [0.972, 6.936, 4.576], [7.215, 10.034, 8.334], [7.658, 7.105, 0.119], [4.731, 5.558, 10.127], [2.526, 3.859, 2.585], [5.865, 6.805, 7.152], [2.406, 7.16, 1.78], [4.431, 9.435, 0.363], [0.05, 4.724, 9.986], [8.215, 2.059, 10.238], [3.011, 0.305, 3.192]]}}, "structure_relaxed_by_dft": {"cubic_cell_side_angstrom": 10.412, "positions_angstrom": {"O": [[7.206, 5.958, 3.663], [7.066, 0.271, 10.282], [9.16, 9.302, 3.646], [4.191, 3.696, 9.834], [6.432, 6.224, 9.075], [3.572, 7.367, 3.647], [6.747, 8.476, 3.555], [8.645, 5.956, 1.581], [8.588, 8.507, 1.427], [9.998, 8.208, 5.916], [3.997, 0.906, 9.869], [0.644, 7.957, 2.464], [9.325, 0.664, 8.815], [2.943, 10.026, 6.656], [7.189, 1.914, 8.233], [3.733, 5.435, 1.651], [0.901, 0.514, 2.69], [4.35, 9.963, 4.393], [1.583, 9.157, 4.528], [5.801, 4.141, 7.471], [2.385, 1.415, 4.855], [8.499, 3.69, 3.393], [4.933, 8.265, 6.096], [0.926, 3.211, 3.443], [7.892, 5.852, 6.889], [3.804, 4.563, 4.061], [3.791, 2.219, 2.72], [6.781, 0.787, 3.785], [2.867, 4.285, 6.482], [2.92, 9.224, 1.727], [0.591, 5.927, 8.023], [1.559, 5.708, 3.038], [3.83, 1.988, 7.53], [9.444, 3.363, 0.957], [1.366, 6.268, 0.046], [1.61, 3.824, 8.803], [0.129, 5.205, 5.607], [0.637, 2.732, 6.608], [8.051, 0.141, 6.363], [2.775, 9.196, 9.079], [1.848, 3.118, 0.737], [9.637, 1.305, 4.781], [6.199, 5.843, 1.242], [7.171, 3.91, 10.116], [0.436, 0.242, 6.753], [8.344, 8.389, 9.082], [8.901, 5.803, 9.311], [5.125, 0.304, 1.913], [2.292, 7.215, 6.187], [6.142, 8.447, 0.884], [0.525, 9.75, 0.188], [9.431, 6.633, 4.141], [5.368, 2.65, 5.326], [5.447, 5.802, 5.413], [8.159, 3.426, 6.319], [3.692, 7.357, 0.062], [5.315, 9.187, 8.792], [9.002, 0.707, 1.562], [1.774, 1.197, 8.665], [5.614, 0.326, 6.954], [0.524, 8.397, 8.319], [5.923, 3.962, 2.872], [4.014, 6.308, 8.197], [6.978, 2.253, 1.579], [7.239, 8.312, 6.836], [9.282, 3.378, 8.674]], "Ti": [[10.274, 9.849, 5.062], [10.33, 9.574, 1.85], [2.817, 2.547, 9.688], [7.5, 4.346, 1.813], [0.642, 10.174, 8.847], [3.966, 10.408, 8.148], [5.656, 2.266, 7.12], [8.312, 7.462, 3.059], [3.304, 8.578, 5.359], [2.048, 1.397, 6.534], [5.703, 2.075, 2.908], [1.185, 4.433, 6.982], [7.683, 4.41, 8.336], [4.48, 4.267, 5.696]], "Zr": [[8.531, 4.933, 4.997], [9.832, 2.124, 2.954], [7.143, 10.072, 1.915], [9.194, 1.773, 6.895], [9.314, 7.322, 7.632], [6.377, 9.675, 5.233], [5.132, 5.971, 3.244], [2.236, 7.235, 8.706], [0.981, 6.941, 4.548], [7.238, 9.99, 8.311], [7.667, 7.078, 0.157], [4.735, 5.552, 10.129], [2.498, 3.892, 2.572], [5.844, 6.789, 7.168], [2.383, 7.164, 1.731], [4.438, 9.42, 0.348], [0.156, 4.614, 9.997], [8.211, 2.01, 10.229], [3.017, 0.346, 3.138]]}}, "run_times": ["melt and quench on the learned potential PET-MAD-S 1.6 (with VASP's single points, to correct its pressure), 6 runs (99 to 102 atoms): 5,077 to 9,983 s each on 4 vCPUs (AMD EPYC).", "r²SCAN+rVV10 relaxation in VASP, 6 runs (99 to 102 atoms): 712 to 1,069 s each on 16 vCPUs (AMD EPYC, Intel Xeon).", "r²SCAN response to a field in VASP, 4 runs (99 to 102 atoms): 1,894 to 2,543 s each on 16 vCPUs (AMD EPYC).", "r²SCAN+rVV10 force constants in VASP, 4 runs (99 to 102 atoms): 673 to 1,134 s each on 16 vCPUs (AMD EPYC, Intel Xeon).", "r²SCAN+rVV10 elastic constants in VASP, 5 runs (99 to 102 atoms): 863 to 1,939 s each on 16 vCPUs (AMD EPYC, Intel Xeon).", "HSE06 levels in VASP, 4 runs (99 to 102 atoms): 214 to 409 s each on 16 vCPUs (AMD EPYC, Intel Xeon).", "r²SCAN optical spectrum in VASP, 4 runs (99 to 102 atoms): 408 to 955 s each on 16 vCPUs (AMD EPYC, Intel Xeon).", "r²SCAN+rVV10 elastic constants in VASP, with no result: 1,413 s on 16 vCPUs (AMD EPYC)."]}